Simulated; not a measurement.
{"step": "C6H6* + O* → cyclo[CCHCHCHCHCH]* + OH*", "abbreviations": {"C6H6": "benzene, C6H6"}, "face": "W(110)", "about": "Part of a network of reactions for the thermal atomic layer deposition of W on itself. The slab was cut from the crystal at rev-vdW-DF2's lattice (a = 3.172 Å), and is 6.7 Å thick, with its lowest 50% of atoms held. In rev-vdW-DF2's tests of this slab with Cl, CO and an adatom, a finer k-mesh than the energies' moved an energy of adsorption by up to 0.04 eV (2.1%), a wider cell (where the site was the same) by 0.010 eV (0.5%), and more held layers by 0.02 eV (0.8%), where the percentages are of those energies' mean size.", "method": "Plane-wave PAW DFT in our DFT code. rev-vdW-DF2 made the structures and vibrations, from starts that learned potentials proposed, and r²SCAN+rVV10, optB88-vdW and RPBE are single points on those structures. optB88-vdW is close kin to rev-vdW-DF2, so their agreement shows little, and RPBE has no dispersion, so it binds large fragments too weakly. A star marks what is adsorbed. Each fragment is alone in its cell on a clean face, where a film that grows is crowded and rough. Energies are electronic, with no zero-point energy unless they say so. The slab is W64, with its lowest 32 atoms held, in a cell of 1.14 nm² by 22.5 Å, with a dipole correction. Its k-mesh is 3×3 for structures and 3×3 for energies, which are extrapolated from a Gaussian smearing of 0.2 eV. Each energy had a search for lower electronic states. rev-vdW-DF2's also tested for a magnet, and the other methods have spin only where it found one. Wavenumbers are with the slab held still, so by the reduced mass the stretch of a bond to one of its atoms is too low, by up to about half where that atom is much the lighter. Reactants and products are each at their lowest found, and apart, from runs that aren't among those timed here. Atoms count as bonded within 1.22 times the sum of their covalent radii plus 0.1 Å, and hollows of different stacking aren't told apart.", "search": "The learned potential PET-MAD began 18 scans and 40 guesses with the bonds half made, and refined the lowest, which it also tried at 24 other places. Another learned potential climbed from 32 copies of the lowest tops. DFT tried 4 of the lowest paths, and a lower one may exist. Moves between sites and conformers are taken to be faster than the step. One calculator jumped between all these structures, which is the likely cause of any warning on its trajectory's energy.", "known_errors": ["Against 15 barriers of small molecules on Ru, Rh, Ir and NiAl, derived from measurements (three are those of functionals that match molecular beams, one of them RPBE), the mean absolute error was 0.41 eV (46% of the mean size) in rev-vdW-DF2, 0.50 (55%) in r²SCAN+rVV10, 0.35 (39%) in optB88-vdW and 0.16 (18%) in RPBE. On average rev-vdW-DF2 put the 7 from the gas 0.56 eV (77%) too low, the 5 splittings on the surface 0.29 eV (31%) too low and the 3 recombinations 0.28 eV (22%) too high. In rev-vdW-DF2, 29 differences between them of over 0.2 eV (0.87 on average) were 58% off, and 86% had the right sign. So rev-vdW-DF2 missed our pass mark (0.2 eV and 25%, with differences under 50% off and 85% right in sign). RPBE met it. Trends between faces are barely tested. No measured case had a halogen, a precursor or a large ligand, or was on Mo or a silicide.", "A random 162 steps were searched again on PET-MAD alone, about three times as hard and from another seed. In rev-vdW-DF2 its top was over 0.1 eV lower (about 14% of a typical barrier) in 24, and that much higher in 11. Only 10 of the lower ones were converged saddles that lead to the products, and those were at most 0.5 eV lower.", "As a test of the program alone, VASP made r²SCAN+rVV10 single points on the same structures for 1099 steps of smaller fragments without spin. Its barriers differed from our DFT code's by a mean 0.004 eV (0.6% of their mean size), and by at most 0.03."], "outcome": "The top is a saddle that was converged on DFT's forces, with a negative curvature along its mode. DFT relaxations from its two sides gave the structures before and after it. Those could stop at 0.05 eV/Å, so either may be a shelf and no true minimum.", "top_above_the_reactants_eV": {"rev-vdW-DF2": 1.49, "r²SCAN+rVV10": 1.59, "optB88-vdW": 1.54, "RPBE": 1.58, "range": "0.10 eV, 6% of their mean size (0.10 eV without RPBE)"}, "reaction_energy_eV": {"rev-vdW-DF2": 1.24, "r²SCAN+rVV10": 1.31, "optB88-vdW": 1.23, "RPBE": 1.26, "range": "0.08 eV, 6% of their mean size (0.08 eV without RPBE)", "signs": "agree"}, "rates": {"about": "By transition-state theory, at kT/h over the highest in free energy of the top and the two sides, with no tunnelling, diffusion or count of equivalent paths. Where two fragments meet, a constant is per site, and is to be multiplied by both coverages. The adsorbate's atoms vibrate harmonically on a rigid slab, with imaginary modes and those under 50 cm⁻¹ raised to that, which understates the entropy of what is loosely bound.", "°C": [200, 300, 400], "forward": {"rev-vdW-DF2_zero_point_change_to_the_top_eV": -0.12, "rev-vdW-DF2_prefactor_over_the_top_at_300_°C_per_s": "4.7e+12", "log10_rate_constant_per_s": {"rev-vdW-DF2": [-2.0, 0.6, 2.4], "r²SCAN+rVV10": [-3.1, -0.3, 1.7], "optB88-vdW": [-2.5, 0.2, 2.0], "RPBE": [-3.0, -0.2, 1.8], "range": [1.1, 0.9, 0.7], "range_without_RPBE": [1.1, 0.9, 0.7]}}, "backward": {"rev-vdW-DF2_zero_point_change_to_the_top_eV": -0.11, "rev-vdW-DF2_prefactor_over_the_top_at_300_°C_per_s": "3.4e+12", "log10_rate_constant_per_s": {"rev-vdW-DF2": [11.0, 11.3, 11.5], "r²SCAN+rVV10": [10.7, 11.0, 11.3], "optB88-vdW": [10.4, 10.8, 11.0], "RPBE": [10.3, 10.7, 11.0], "range": [0.7, 0.6, 0.5], "range_without_RPBE": [0.6, 0.5, 0.5]}}}, "in_rev-vdW-DF2": {"apart": {"C6H6*": "C to 2 W (×2); C to 1 W (×3); C to 3 W", "O*": "O to 3 W", "cyclo[CCHCHCHCHCH]*": "C to 3 W; C to 1 W (×5)", "OH*": "O to 3 W"}, "along_the_path": {"before": {"eV_against_the_top_on_the_structures_mesh": -1.5, "parting_C9–H10_Å": 1.11, "forming_H10–O13_Å": 2.48, "bonded": "C to 2 W (×3); C to 1 W (×3); O to 3 W"}, "top": {"eV_against_the_top_on_the_structures_mesh": 0.0, "parting_C9–H10_Å": 1.58, "forming_H10–O13_Å": 1.16, "bonded": "C to 1 W (×5); C to 3 W; H to 1 W; O to 3 W"}, "after": {"eV_against_the_top_on_the_structures_mesh": -0.18, "parting_C9–H10_Å": 2.35, "forming_H10–O13_Å": 0.99, "bonded": "C to 1 W (×5); C to 3 W; O to 2 W"}}, "at_the_top": {"bonds_to_the_slab_Å": {"C1–W(s)": [2.56], "C3–W(s)": [2.22], "C5–W(s)": [2.53], "C7–W(s)": [2.23], "C9–W(s)": [2.23, 2.5, 2.67], "H10–W(s)": [2.08], "C11–W(s)": [2.2], "O13–W(s)": [2.1, 2.12, 2.33]}, "own_bonds_Å": {"C1–C3": 1.45, "C3–C5": 1.46, "C5–C7": 1.44, "C7–C9": 1.48, "C1–C11": 1.43, "C9–C11": 1.47, "H10–O13": 1.16}, "bader_charge_e": -1.93, "bader_charges_e": {"C1": -0.15, "C3": -0.22, "C5": -0.16, "C7": -0.2, "C9": -0.53, "C11": -0.22, "O13": -1.15}, "work_function_eV": {"clean": 5.02, "with_it": 4.37}, "d_band_centre_of_the_bonded_atoms_when_clean_eV": 0.0, "largest_move_of_a_slab_atom_Å": 0.17, "wavenumbers_cm-1": "1080i 110 159 191 213 251 326 340 406 480 497 513 553 559 610 666 695 719 832 858 882 921 945 954 1080 1094 1156 1174 1264 1297 1316 1341 1378 1458 3012 3025 3053 3062 3067", "structure_Å": "C1 0.00 0.00 2.30; H2 0.96 0.39 2.66; C3 -0.19 -1.44 2.35; H4 0.56 -2.04 2.88; C5 -1.56 -1.94 2.29; H6 -1.73 -2.95 2.68; C7 -2.68 -1.05 2.20; H8 -3.62 -1.32 2.68; C9 -2.42 0.36 1.83; H10 -3.10 1.79 1.91; C11 -1.11 0.90 2.21; H12 -1.01 1.90 2.64; O13 -3.19 2.84 1.42; W(s) -0.77 0.94 0.04; W(s) 0.10 -1.64 0.16; W(s) -2.67 -1.61 0.04; W(s) -3.64 0.99 0.07; W(s) -4.57 3.61 0.04; W(s) -1.74 3.56 0.06"}}, "run_times": ["a search for a fragment's poses with the learned potential PET-MAD (76 atoms): 425 s on 16 vCPUs (AMD EPYC).", "a search for a step's saddles with the learned potential PET-MAD (77 atoms): 564 s on 16 vCPUs (Intel Xeon).", "rev-vdW-DF2 search for a saddle and its ends in our DFT code, with the learned potential PET-MAD choosing the steps, 2 runs (77 atoms): 752 to 2,819 s each on 16 vCPUs (AMD EPYC, Intel Xeon).", "rev-vdW-DF2 relaxation of a slab in our DFT code (64 atoms): 78 s on 16 vCPUs (Intel Xeon).", "rev-vdW-DF2 single point on a slab in our DFT code, with a search for lower electronic states, 3 runs (64 to 77 atoms): 35 to 347 s each on 16 vCPUs (AMD EPYC, Intel Xeon).", "r²SCAN+rVV10 single point on a slab in our DFT code, with a search for lower electronic states, 2 runs (64 to 77 atoms): 196 to 343 s each on 16 vCPUs (Intel Xeon).", "optB88-vdW single point on a slab in our DFT code, with a search for lower electronic states, 2 runs (64 to 77 atoms): 75 to 114 s each on 16 vCPUs (AMD EPYC, Intel Xeon).", "RPBE single point on a slab in our DFT code, with a search for lower electronic states, 2 runs (64 to 77 atoms): 36 to 108 s each on 16 vCPUs (AMD EPYC, Intel Xeon).", "searches for saddles and their ends with a learned potential, and not DFT (77 atoms): 14 s on one shared H100.", "rev-vdW-DF2 force constants of an adsorbate by finite differences in our DFT code, 3 runs (77 atoms): 878 to 972 s each on 16 vCPUs (AMD EPYC)."]}